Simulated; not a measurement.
{"formula": "Ba2GeF8", "space_group": "C2/m", "property": "lattice thermal conductivity", "of": {"temperature_K": 300}, "method": {"name": "harmonic phonons by finite displacements in r²SCAN", "program": "Our DFT code for the forces and phonopy 4.13 for the interpolation, with our own scripts for the force constants and sums", "known_error": "In our tests of r²SCAN, 11 of 136 crystals with a measured structure had an imaginary mode, and in 7 crystals whose lowest mode was at 20i to 73i cm⁻¹, VASP's lay within 9 cm⁻¹ of it."}, "notes": ["The remaining notes are on the crystal's structure and ground state.", "The gap of a halide in r²SCAN is typically 25 to 35% too narrow, by our tests."], "caution": "Some of these results are doubtful; see the notes after them.", "values": {"conductivity_W_per_m_K": null}, "structure": {"cell": {"a": 6.27, "b": 15.02, "c": 4.662, "beta": 130.12}, "sites": [["Ba", "4g", 0, 0.339, 0], ["Ge", "2a", 0, 0, 0], ["F", "4h", 0, 0.2421, 0.5], ["F", "4i", 0.2245, 0, 0.8837], ["F", "8j", 0.2138, 0.0869, 0.3311]], "relaxed_in": "r²SCAN", "starting_structure": "a calculated one from the Alexandria database"}, "ground_state": {"method": "r²SCAN", "program": "our DFT code", "energy_above_hull_meV_per_atom": 19, "magnetic_order": "none"}, "notes_on_the_results": {"notes": ["No conductivity was calculated, since the Boltzmann equation needs every phonon to be real.", "There are imaginary modes at 2 of the 9 wavevectors that were calculated. The lowest calculated mode is 33i cm⁻¹ at Γ. It has 92% of its kinetic energy on F. F moves furthest. So the crystal would distort at 0 K, unless zero-point motion prevents it. Heat can make such a structure stable, which harmonic phonons can't show."]}, "run_times": {"this_property": ["Our DFT code, r²SCAN single point, 23 runs (11 atoms, 96 k-points): 12 to 20 s each on 4 vCPUs (AMD EPYC), summing to 5.9 min.", "Our DFT code, r²SCAN single point, 103 runs: from 8 s (22 atoms, 48 k-points) to 28 s (44 atoms, 24 k-points) on 16 vCPUs (AMD EPYC), summing to 24 min.", "Our DFT code, r²SCAN DFPT permittivity and Born charges with their ground state (11 atoms, 60 k-points, further k-points of its own for the field's response): 13 s on 16 vCPUs (AMD EPYC).", "phonopy, phonon spectrum and thermal properties from given force constants (11 atoms): 6 s on 4 vCPUs (AMD EPYC).", "phonopy, phonon density of states from given force constants (11 atoms): 3 s on 4 vCPUs (AMD EPYC).", "Together these used 7.0 vCPU-hours."]}}